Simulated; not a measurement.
{"formula": "LaTa3O9", "space_group": "P2_1/m", "property": "vacancy", "of": {"defect": "La vacancy", "charge": 0}, "method": {"name": "r²SCAN supercell, relaxed in a fixed cell", "program": "dft", "known_error": "In 25 pure metals the vacancy's energy was 0.3 eV from the measured one on average and up to 1.1 eV off, and five vacancies other than O's in compounds with a gap were 0.2 to 1.1 eV too low; no alloy or metallic compound was checked, and of magnetic compounds only two oxides, whose O vacancies were 0.3 and 0.9 eV too high."}, "notes": ["It is in a supercell of 104 atoms that repeats every 11.2 Å.", "In the compound the chemical potential of La is at most its element's, and wherever it is lower, the vacancy costs less by as much.", "Only the neutral defect was calculated, though in a crystal with a gap a charged one may cost less.", "The values leave out spin–orbit coupling.", "The remaining notes are on the crystal's structure and ground state.", "In a wide-gap oxide of Ti, V, Nb, Ta, Mo or W, the gap in r²SCAN is typically 0 to 15% below the measured edge of absorption, by our tests."], "caution": "Some of these results are doubtful; see the notes after them.", "values": {"formation_energy_with_its_atom_put_in_its_element_eV": 14.42, "the_same_with_no_atom_moved_eV": 16.35, "element_as": "double hcp La (space group P6_3/mmc)", "change_of_net_moment_muB": 1.0}, "structure": {"cell": {"a": 5.489, "b": 7.6, "c": 8.212, "beta": 92.32}, "sites": [["La", "2e", 0.0332, 0.25, 0.4348], ["Ta", "2a", 0, 0, 0], ["Ta", "4f", 0.4751, 0.0068, 0.6999], ["O", "2e", 0.0785, 0.25, 0.9875], ["O", "2e", 0.3637, 0.25, 0.6641], ["O", "2e", 0.449, 0.25, 0.3121], ["O", "4f", 0.1595, 0.5504, 0.7888], ["O", "4f", 0.27, 0.535, 0.4682], ["O", "4f", 0.3126, 0.5449, 0.1237]], "relaxed_in": "r²SCAN", "starting_structure": "a calculated one from the Alexandria database"}, "ground_state": {"method": "r²SCAN", "program": "dft", "energy_above_hull_meV_per_atom": 0, "magnetic_order": "none"}, "notes_on_the_results": {"notes": ["Relaxing moves the nearest atoms: 8 O by between 0.39 Å inwards and 0.33 Å outwards. That counts only the distance from the site, and the whole move is up to 0.84 Å. The distances that shorten by 0.4 Å or more, to under 3.6 Å, are 1 O–O from 2.95 to 1.32 Å and 4 O–Ta from 3.69 to 3.14 Å.", "The crystal's gap in r²SCAN is 3.67 eV, and the vacancy leaves 1.0 empty states in it, about 0.7 eV above the valence band.", "Many real oxides, nitrides and halides trap a hole on one or two anions beside a cation's vacancy, and a functional without exact exchange tends to spread it. So such a vacancy's empty levels may lie much deeper in the gap, and nothing here shows that it is a shallow acceptor.", "A learned potential (PET-OMat) gave DFT its first guess, and found no other low minimum by pushing the atoms around this vacancy. Eight further starting structures for DFT had a new bond between two of the vacancy's anions, or one anion moved into the empty site. One of the first kind gave the lowest form. Also relaxed: the same site from a starting structure with an anion in the empty site, 0.07 eV higher (its largest move is O's 1.23 Å and its shortest new contact is O–O at 1.32 Å); the same site from its first guess, 0.13 eV higher (its largest move is O's 0.23 Å); the same site from a starting structure with bonded anions, 0.21 eV higher (its largest move is O's 1.74 Å and its shortest new contact is O–O at 1.33 Å); the same site from a starting structure with bonded anions, 0.25 eV higher; the same site from a starting structure with an anion in the empty site, 0.29 eV higher; the same site from a starting structure with bonded anions, 0.51 eV higher."]}, "run_times": {"this_property": ["The learned potential PET-OMat, relaxations of a supercell with a vacancy (103 atoms, 1 defect position): 2.3 min on 16 vCPUs (AMD EPYC).", "r²SCAN relaxation in a fixed cell, 19 runs (9 k-points): from 48 s (103 atoms, 6 steps) to 6.0 min (103 atoms, spin-polarised, 16 steps) on 16 vCPUs, summing to 56 min.", "r²SCAN single point, 25 runs (103 atoms, spin-polarised): from 61 s to 1.9 min (both of those: 9 k-points) on 16 vCPUs (AMD EPYC), summing to 31 min.", "r²SCAN single point, 2 runs (26 atoms): 14 s (36 k-points) and 19 s (48 k-points) on 4 vCPUs (AMD EPYC).", "Together these used 24 vCPU-hours.", "Its runs, timed or not, include those on the perfect crystal, but not any shared ones behind its element's energy."]}}